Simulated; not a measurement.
{"what": "Modifying a surface, as before an etch: OH replaced by F, on β-Si₃N₄(0001) with 6.0 OH and 6.0 NH per nm²", "coverage": "9 exchanges in the cell, which is 6.0 per nm², or 3 for each (1×1) cell of the unreconstructed face", "series": "The coverage changes, through 1, 3, 6 and 9 in the cell.", "method": "Plane-wave PAW DFT in our DFT code, with a smooth cutoff centred on 570 eV, a Γ-centred 2×2 mesh, a dipole correction, and Gaussian smearing of 0.02 eV, extrapolated to zero. Slabs and gases were relaxed in r²SCAN+rVV10. RPBE, rev-vdW-DF2 and HSE06 are single points on the r²SCAN+rVV10 structures and lattice, and of those only rev-vdW-DF2 has dispersion. The cell keeps the untreated lattice, so a modified layer can be strained. Energies have no zero-point, thermal or spin–orbit terms, and none is a barrier. Each slab's energy had a search for lower electronic states, spin-polarised ones included (a lighter one in HSE06). Each gas is the lowest of a few shapes, in each functional's own lowest spin, which needn't be the measured ground state.", "starting_surface": "H₃₆N₆₀O₉Si₄₅, over 149.9 Å². The slab was cut from the bulk crystal, with five atomic planes. Its lowest layers are held at the bulk's places, and their cut bonds are capped with H. Its top was annealed with the learned potential PET-MAD-S 1.6, and r²SCAN+rVV10 then chose among several forms. The crystal's own narrow channels run straight through the slab, to its held back. Its lowest empty level lies at its back.", "search": "Basin hopping with short anneals, on the learned potentials PET-MAD-XS and PET-MAD-S (1.6), which have no spin, tried 14,078 structures, with the added atoms on the surface, in its bonds and beneath it. The lowest structures from other starting surfaces and with other added elements were also tried here, first on a learned potential. The surface's own atoms could move, but none was added or lost beyond the exchange, which fixes only the net composition. A structure didn't count if a molecule had come off (but for a hydride that hydrogen bonds hold), if two like added atoms had bonded, if one lay among the held atoms, or if it stood over 6 Å above the starting top. DFT calculated 11 of them and relaxed 2, with PET-MAD-S choosing the optimiser's steps. The lowest in this cell needn't be the real surface's form, nor one that it can reach.", "known_errors": "This surface's values haven't been checked against measurements. On elemental metals, r²SCAN+rVV10 overbound 14 measured adatoms by a mean 12% of their bonds (0.41 eV), and RPBE erred by 5%. Against nine measured enthalpies of reactions among main-group gases, the bare electronic energies were off by a mean 2% (0.16 eV) in r²SCAN+rVV10, 8% in RPBE, 5% in rev-vdW-DF2 and 2% in HSE06. Against four of tungsten's fluorides, which also lack spin–orbit coupling, r²SCAN+rVV10 overbound by a mean 7% (0.9 eV). Removal energies haven't been checked against measurements, and aren't etch rates. They can jump by several eV between coverages, with how well the hole heals. Of about 1,600 whose remaining atoms another calculation also reached, a fifth were over 10% lower with the rest in its lowest known form. RPBE's removal energies can be far below the others'. In one test each on Si, TiN and HfO₂, relaxing the slabs in RPBE at its own volume raised them by 1, 5 and 19% (up to 0.65 eV), which closed under a fifth of that difference. A second search, twice as hard and from another seed, ended over 0.05 eV a cell above or below the first in 3 of 78 plain overlayers, and in 33 of 76 rebuilt layers. Those 33 differed by a median 3% of the mean reaction energy (0.04 eV), and four by over 10%. On the same structures and one k-point, VASP differed from our DFT code by a mean 0.7% in both 173 reaction energies (0.01 eV) and 100 removal energies (0.03 eV).", "lowest_structure_in_r²SCAN+rVV10": "The added atoms lie on the surface, and break none of its back bonds.", "reaction_energies_eV (negative is downhill)": [{"reaction": "OH(surface) + HF(g) → F(surface) + H₂O(g)", "mean_from_the_starting_surface": {"r²SCAN+rVV10": -0.39, "RPBE": -0.46, "rev-vdW-DF2": -0.34, "HSE06": -0.41}, "methods_on_its_sign": "they agree, but in r²SCAN+rVV10 the starting surface's own lower form could account for its being downhill", "mean_from_6_to_9_in_the_cell": {"r²SCAN+rVV10": -0.37, "RPBE": -0.44, "rev-vdW-DF2": -0.33, "HSE06": -0.39}}, {"reaction": "OH(surface) + 1/2 F₂(g) → F(surface) + 1/2 O₂(g) + 1/2 H₂(g)", "mean_from_the_starting_surface": {"r²SCAN+rVV10": -0.72, "RPBE": -0.8, "rev-vdW-DF2": -0.63, "HSE06": -0.7}, "methods_on_its_sign": "they agree"}], "taking_off_an_atom": {"about": "The energy to take one atom of the surface into the gas, alone or with ligands from within 5 Å. PET-MAD-S ranked up to 12 unlike atoms that have enough within that reach, mostly with only their own and the nearest others, and DFT relaxed what the easiest of those left behind. That had no further search, so each value is an upper bound on its reaction's energy in this cell. A lone atom was taken from a modified site. Bonds and moves are net changes, since a like atom can drop into the hole. Only these products were tried.", "from_this_surface": [{"leaves_as": "SiF₄(g)", "its_unpaired_electrons_in_r²SCAN+rVV10": 0, "energy_eV": {"r²SCAN+rVV10": 8.9, "RPBE": 6.67, "rev-vdW-DF2": 8.1, "HSE06": 8.25}, "methods_on_the_sign": "they agree", "bonds_cut": {"Si–N": 3, "Si–F": 3}, "net_bonds_gained_by_the_rest": {"Si–N": 1}, "its_ligands": "It had 1 of its 4 ligands, and took 3 from other atoms.", "atoms_tried": 1, "largest_move_of_the_rest_Å": 1.39}]}, "the_modified_layer": {"about": "All in r²SCAN+rVV10, as means over each group. For the surface's own atoms, two numbers are the values before and after the modification. Bonds are judged by distance. A back bond joins two of the starting surface's atoms, other than H and terminal groups, and counts as broken once it's 25% longer or another atom has gone into it. ICOHP (more negative for a stronger covalent bond, and not a bond energy) and the bond order ICOBI come from our DFT code's own, still provisional projection, and compare only between bonds of the same elements. Bader's charges are left out where their basins are in doubt. Löwdin's depend on the projection, and show only trends.", "added_atoms": [{"atoms": "9 F, bonded to 1 Si", "height_over_those_Å": 1.27, "Bader_charge_e": -0.88, "Löwdin_charge_e": -0.48, "F–Si": {"length_Å": 1.594, "ICOHP_eV": -8.79, "ICOBI": 0.65}}], "lowest_and_highest_added_atom_over_the_starting_top_Å": [-0.07, -0.07], "mean_distance_to_the_nearest_like_added_atom_Å": {"F": 4.16}, "the_surface's_atoms": [{"atoms": "9 Si, bonded to 1 F of the added atoms", "rise_Å": -0.03, "Bader_charge_e": [3.25, 3.27], "change_of_Löwdin_charge_e": 0.09, "back_bonds_an_atom": {"before": 3.0, "kept": 3.0}, "kept_back_bonds": {"to": "N", "length_Å": [1.724, 1.709], "ICOHP_eV": [-8.18, -8.37], "ICOBI": [0.781, 0.8]}}], "broken_back_bonds_in_the_cell": 0}, "levels_eV": {"about": "The edges are the highest filled and lowest empty levels on the mesh, from the vacuum over the top face. The whole slab's are often states of its untreated back, so the upper half's take only levels with a third or more of their weight above about the starting slab's middle, and can jump by 1 eV or more as a level crosses that share. They are a thin slab's, which may be surface states, and aren't the bulk's ionisation energy or electron affinity.", "edges": {"r²SCAN+rVV10": {"before": {"whole_slab": [-6.61, -1.92], "upper_half": [-6.83, -1.44]}, "after": {"whole_slab": [-6.25, -1.59], "upper_half": [-6.25, -0.93]}}, "HSE06": {"before": {"whole_slab": [-7.24, -2.17], "upper_half": [-7.47, -1.27]}, "after": {"whole_slab": [-6.91, -1.86], "upper_half": [-6.91, -0.9]}}}, "rise_of_the_vacuum_level_over_the_held_atoms'_potential": {"r²SCAN+rVV10": -0.33, "RPBE": -0.31, "rev-vdW-DF2": -0.34, "HSE06": -0.31}}, "other_structures": {"others_that_r²SCAN+rVV10_relaxed_to_within_0.01_to_0.2_eV_a_cell": 0, "some_with_other_sites_or_bonds (which needn't be the next lowest)": [{"r²SCAN+rVV10_energy_above_this_one_eV_a_cell": 1.15, "added_atoms": "9 F bonded to 1 Si. Broken bonds of the surface's own: 2. New ones: 2."}]}, "structure": {"about": "Relaxed in r²SCAN+rVV10, in Cartesian Å, and without its 81 deepest atoms.", "cell": [[13.158, 0.0, 0.0], [-6.579, 11.395, 0.0], [0.0, 0.0, 28.0]], "added": ["F 4.34 4.87 10.25", "F 10.92 1.07 10.25", "F -2.23 8.67 10.25", "F 2.05 1.40 10.25", "F 2.05 9.00 10.25", "F 8.63 5.20 10.25", "F 0.19 5.12 10.25", "F 6.77 1.33 10.25", "F 6.77 8.92 10.25"], "others": ["H 4.65 1.98 9.81", "H -4.04 10.63 9.81", "H 4.65 9.58 9.81", "H 2.54 6.83 9.81", "H -1.93 5.78 9.81", "H 9.12 3.03 9.81", "H -0.61 10.18 9.81", "H 5.97 6.39 9.81", "H -0.61 2.59 9.81", "N 2.19 3.80 9.13", "N 8.77 0.00 9.13", "N -4.39 7.60 9.13", "Si 3.89 4.03 8.98", "Si 10.46 0.23 8.98", "Si -2.69 7.83 8.98", "Si 1.55 9.81 8.98", "Si 8.13 6.02 8.98", "Si 1.55 2.22 8.98", "Si 1.15 5.15 8.98", "Si 7.73 1.35 8.98", "Si 7.73 8.95 8.98", "N 4.61 2.50 8.95", "N -4.47 10.34 8.95", "N 4.61 10.10 8.95", "N 2.11 6.54 8.95", "N -1.97 6.30 8.95", "N 8.69 2.74 8.95", "N -0.14 9.95 8.95", "N 6.44 6.15 8.95", "N -0.14 2.35 8.95", "N 4.39 7.60 7.67", "N 4.39 0.00 7.67", "N -2.19 3.80 7.67", "Si -3.91 11.20 7.57", "Si 2.66 7.40 7.57", "Si 5.08 1.59 7.57", "Si 5.08 9.19 7.57", "Si -1.50 5.39 7.57", "Si 9.24 3.60 7.57", "Si -1.16 10.00 7.57", "Si 5.42 6.20 7.57", "Si -1.16 2.41 7.57", "N 2.00 9.00 7.54", "N 2.00 1.40 7.54", "N 8.57 5.20 7.54", "N -2.21 8.63 7.54", "N 4.37 4.83 7.54", "N 10.95 1.03 7.54", "N 0.21 5.17 7.54", "N 6.79 1.37 7.54", "N 6.79 8.97 7.54"]}, "run_times": ["r²SCAN+rVV10 relaxation of the starting surface in our DFT code, with other functionals' single points (150 atoms): 835 s on 16 vCPUs (AMD EPYC).", "r²SCAN+rVV10 relaxations of a gas in our DFT code, with other functionals' single points, 6 runs (2 to 5 atoms): 29 to 1,851 s each on 8 vCPUs (AMD EPYC).", "relaxations with the treatment undone, on the learned potential PET-MAD-S (1.6): 468 s on 16 vCPUs (Intel Xeon).", "HSE06 single points in our DFT code, from r²SCAN+rVV10's states, 2 runs (141 to 150 atoms): 35 to 67 s each on one H100.", "basin hopping on the learned potentials PET-MAD-XS and PET-MAD-S (1.6), 2 runs (141 atoms): 4,617 to 5,580 s each on 16 vCPUs (AMD EPYC).", "r²SCAN+rVV10 relaxations of a coverage's candidates in our DFT code, with other functionals' single points (141 atoms): 3,229 s on 16 vCPUs (Intel Xeon).", "relaxations with a learned potential, and not DFT (141 atoms): 1 s on one shared H100.", "r²SCAN+rVV10 relaxations of the surfaces that products leave behind, in our DFT code, with other functionals' single points (136 atoms): 942 s on 16 vCPUs (Intel Xeon)."]}